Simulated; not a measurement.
{"formula": "Tl2CaOsO6", "space_group": "C2/m", "property": "Mössbauer parameters", "of": {"nucleus": "189Os"}, "method": {"name": "r²SCAN", "program": "dft", "known_error": "These runs use's own PAW data, which differ from the ground state's."}, "notes": ["The parameters are for atoms at rest. Velocities are for the γ ray of 36.2 keV. The coupling is eQVzz, for the ground level's tabulated quadrupole moment Q of +860 mb (Stone, IAEA, INDC(NDS)-0833, 2021).", "The isomer shift is against a source of ¹⁸⁹Ir, from the density at the nucleus by a straight line that is fitted to the measured shifts of 5 sites. So few sites, none of them in an alloy, make the known error itself unsure, and three of them are complex ions, which we calculated in salts of our own choice. We haven't compared this nucleus's calculated couplings with measured ones.", "Spin–orbit coupling is left out, which can move the gradients at and beside Tl and Os. In our tests it moved some heavy elements' by next to nothing, and Bi's in Bi₂Se₃ by over half.", "Where the asymmetry is near 1, the signs and Vzz's axis say little."], "caution": "The crystal's structure or ground state is in some doubt; see the notes after the results.", "structure": {"cell": {"a": 10.207, "b": 5.888, "c": 5.919, "beta": 125.35}, "sites": [["Tl", "4i", 0.25, 0, 0.7488], ["Ca", "2a", 0, 0, 0], ["Os", "2d", 0, 0.5, 0.5], ["O", "4i", 0.2784, 0, 0.2471], ["O", "8j", 0.0161, 0.2772, 0.2955]], "relaxed_in": "r²SCAN", "starting_structure": "a guess, made by putting other elements into another crystal's structure, and relaxing or resizing it with learned potentials"}, "values": {"sites": {"Os": {"isomer_shift_mm_per_s": -2.41, "quadrupole_coupling_mm_per_s": -0.15, "Vzz_1e21_V_per_m2": -0.21, "asymmetry": 0.97, "Vzz_axis": "at 54° to its shortest bond (to O)"}}}, "ground_state": {"method": "r²SCAN", "program": "dft", "energy_above_hull_meV_per_atom": 0, "magnetic_order": "none"}, "notes_on_the_results": {"notes": ["By Löwdin's projections in the DFT code, Os's d orbitals hold 5.38 electrons, and dxy + dx²−y² − (dxz + dyz)/2 − dz² is 0.00, with z along the axis of Vzz. These counts move charge from anions to cations, so they compare only between sites with like neighbours, and to about 0.03 electron. A positive imbalance makes Vzz more positive, but uneven p orbitals, which aren't counted, often outweigh it.", "The remaining notes are on the crystal's structure and ground state.", "In r²SCAN, a gap as narrow as this crystal's is often half the real one, or less."]}, "run_times": {"this_property": ["r²SCAN single point with electric field gradients (10 atoms, 14×14×14 k-mesh): 26 s on 16 vCPUs (Intel Xeon).", "r²SCAN single point with electric field gradients on a coarser k-mesh as a check (10 atoms, 11×11×11 k-mesh): 2.4 min on 4 vCPUs (Intel Xeon).", "r²SCAN single point (10 atoms, 576 k-points): 16 s on 16 vCPUs (Intel Xeon).", "Together these used 21 vCPU-minutes."]}}